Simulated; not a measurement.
{"formula": "CaPt3As", "space_group": "P4/nmm", "property": "Bader charges", "method": {"name": "r²SCAN, with Bader's analysis of the density", "program": "our DFT code", "known_error": "In our tests on over 100 crystals, our DFT code's and VASP's mean charges of an element differed by 0.01 e in the median, and by about 0.3 e at most, in perchlorates, where our DFT code's match a calculation with all the electrons."}, "notes": ["Sites are numbered by element in the order of the structure's list, and are given only where an element's atoms differ by 0.05 e or more.", "A Bader charge is not an oxidation state: in a salt it's usually smaller, and in an alloy it also counts how the atoms share the space.", "Our own script averages the atoms' charges, and gives any maximum of the density on a bond between two like atoms of a non-metal or metalloid to those atoms.", "Electrons between the atoms, as in an electride, count as an atom's unless the density has a maximum there.", "The values leave out spin–orbit coupling."], "structure": {"origin_choice": 2, "cell": {"a": 5.712, "c": 5.671}, "sites": [["Ca", "2a", 0.75, 0.25, 0], ["Pt", "2c", 0.25, 0.25, 0.1594], ["Pt", "4e", 0, 0, 0.5], ["As", "2c", 0.25, 0.25, 0.7501]], "relaxed_in": "r²SCAN", "starting_structure": "a calculated one, made by putting other elements into a structure from the Materials Project or the Crystallography Open Database and relaxing it with the learned potential PET-OMat"}, "values": {"mean_charges_e": {"Ca": 1.47, "Pt": -0.52, "As": 0.08}, "charges_of_unlike_sites_e": {"Pt1": -0.79, "Pt2": -0.38}, "mean_basin_volumes_Å3": {"Ca": 12.9, "Pt": 21.1, "As": 16.3}}, "ground_state": {"method": "r²SCAN", "program": "our DFT code", "energy_above_hull_meV_per_atom": 18, "magnetic_order": "none"}, "run_times": {"this_property": ["Our DFT code, r²SCAN single point with Bader charges (10 atoms, 432 k-points): 31 s on 4 vCPUs (AMD EPYC)."]}}